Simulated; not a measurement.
{"series": "NH at the O vacancy of amorphous SiO₂ in a stack of amorphous SiO₂ on amorphous InGaZnO₄ (model 2), by its depth at interface 2, amorphous InGaZnO₄ over amorphous SiO₂", "what_changes": "its depth, and with it the local bonds and strain, which differ from site to site", "about": "These values are gathered from the members' own records, and the series may have further members that aren't given here. A pair of members is compared in the methods that have both. The methods disagree on it if two put it in opposite orders, each by more than any stated margin, and it's otherwise too close to tell if one is within that margin. Signs are counted likewise. A percentage is null where the mean size is within the margin. Agreement between methods doesn't show that they're right.", "quantities": [{"quantity": "the binding energy against the free atoms or radicals, in eV, with the Fermi level at mid-gap in amorphous InGaZnO₄"}, {"quantity": "the energy that passivation takes up, in eV, with atoms exchanged with their elements and the Fermi level at mid-gap in amorphous InGaZnO₄"}, {"quantity": "the level +2/+1 with the passivant, in eV over the valence edge of amorphous InGaZnO₄", "methods_and_checks": ["Plane-wave PAW DFT, with waves that fade out about a cutoff of 510 eV and end at 561, the one k-point (¼, ¼, ¼) and 0.01 eV of Gaussian smearing. The meta-GGA r²SCAN and the screened hybrid HSE06 each relaxed all the atoms, at a fixed lattice. The learned potential PET-MAD proposed the forms. Each defect is in its lowest held charge, and a group such as OH is whole unless a note says otherwise. A layer's band edges are calculated apart, in the same functional on a k-mesh, and lined up by the potential at its inner atoms. They are the bulk material's, and lack a thin layer's confinement, though a monolayer's are those of the lone sheet. A crystal's have r²SCAN's shift from spin–orbit coupling, which nothing else has, and a glass's lie in the tails of its bands. Against 10 measured activation energies of H₂'s reaction with dangling bonds and of the H's loss, with zero-point terms, HSE06 was 0.35 eV off on average (16% of their size). That missed our marks, but beat predicting no change between like cases. The others' mean misses were: HISS 0.36 eV (17%), r²SCAN 0.39 eV (18%). At the Si and Ge of a channel, its barriers counted from H₂ in the gas were on average 0.33 eV too low (21%), and its energies to free an H atom 0.48 eV too high (18%). Some of the measured barriers count from H₂ dissolved in the oxide, which could move that first error by 0.1 eV (6%) either way. Those are all in Si, SiGe, SiC or SiO₂, and no other material's, passivant's or step's energy was checked. r²SCAN's anharmonic X–H stretches were on average 2.6% from 12 measured ones, some of them on free surfaces. That failed our check, as it did no better between like cases than predicting no change. Against 10 measured levels of dangling bonds at Si and SiC under SiO₂, HSE06 was 0.58 eV off on average (28% of the gap). That failed our check, as it did no better between like cases than predicting no change. On Si its +1/0 levels were on average 0.31 eV too low (28%), and its 0/−1 levels 0.13 eV too high (12%). On SiC those of a C adatom over a second-layer C, which may not be the measured centre, were 2.01 eV too high (62%). Against 46 measured levels of main-group defects in bulk crystals, placed in the middle of such stacks' channels, HSE06 gave a value for 43, and was 0.13 eV off on average (7% of the gap). That missed our marks, but beat predicting no change between like cases. Against 24 measured levels of transition metals placed likewise, HSE06 was 0.18 eV off on average (13% of the gap). That passed our check. Against 9 measured levels in insulators, which are less surely assigned, HSE06 gave a value for 7, and was 0.54 eV off on average (8% of the insulator's calculated gap), mostly too low. That missed our marks, but beat predicting no change between like cases. Against 36 measured valence offsets at insulators, HSE06 was 0.73 eV off on average (36% of their size), mostly too low. That missed our marks, but beat predicting no change between like cases. HSE06's isotropic hyperfine couplings were a median of 22% from 9 measured ones. That missed our marks, but beat predicting no change between like cases. For amorphous SiO₂ on amorphous InGaZnO₄ (model 2), the HSE06 barrier for holes from amorphous InGaZnO₄ into amorphous SiO₂, as a mean over its interfaces, is 0.48 eV (30%) under one laboratory's measurement."], "members": [{"member": "at a depth of -0.5 Å (O101, which was bonded to two In and one Si)", "note": "In HSE06 these two charges are never the lowest together. In HSE06's charge +6 the group has come apart, as H247 has left it. In HSE06's charge +6 the passivant has left the vacancy's neighbours, and bonds only to O68 and O236. The vacancy has itself moved or spread, so that charge's energies and levels include a rearrangement, which the bare defect's may lack. In HSE06's charge +5 the group has come apart, as H247 has left it. In HSE06's charge +5 the passivant has left the vacancy's neighbours, and bonds only to O68 and O236. The vacancy has itself moved or spread, so that charge's energies and levels include a rearrangement, which the bare defect's may lack. In HSE06's charge +4 the group has come apart, as H247 has left it. In HSE06's charge +3 the group has come apart, as H247 has left it. In HSE06's charge +2 the group has come apart, as H247 has left it. In HSE06's charge +1 the group has come apart, as H247 has left it. Bare: In HSE06's charge +2 every held start rebonded, so that the defect left the site at which it was made, or spread into the glass. A level to a charge that stayed includes that rearrangement, which needn't be undone when the carrier returns. With the passivant: In HSE06's charge +6 every held start rebonded, so that the defect left the site at which it was made, or spread into the glass. A level to a charge that stayed includes that rearrangement, which needn't be undone when the carrier returns. With the passivant: In r²SCAN charge +4 lies 1.06 eV lower, by its relaxation alone, once the defect has moved to a site nearby, which isn't counted here. With the passivant: In HSE06 these atoms have left their sites in the clean stack, by up to 3.0 Å: in charge +5, In38, In39, Zn42, Zn57, O68 and O236; in charge +4 and +3, Zn42 and O236; in charge +2, O236. The energies and levels of such a charge include that rearrangement. With the passivant: In charge +3 and +2 the atoms ended in different forms in HSE06 and r²SCAN, so part of their difference is one of structure. With the passivant: In HSE06's charge +5 the stack has rebonded well beyond the defect, and an atom over 5 Å away has moved by over 1 Å. Its energy and levels include that rearrangement. With the passivant: In HSE06 the far atoms' potential fits the model of charge +6 and +5 poorly, so its correction is less sure.", "HSE06": 1.35, "HISS": 1.72, "TASK": -0.01, "r²SCAN": 0.14}, {"member": "at a depth of 5.7 Å (O132, which was bonded to two Si)", "note": "In HSE06 these two charges are never the lowest together. In HSE06's charge +2 the group has come apart, as H247 has left it. In HSE06's charge +1 the group has come apart, as H247 has left it. ", "HSE06": 0.09, "HISS": 0.28, "TASK": -1.16, "r²SCAN": -0.95}], "agreement": {"margin": 0.05, "HISS against HSE06": {"on_each_member's_sign": {"agree": 2, "disagree": 0}, "on_each_pair's_order": {"agree": 1, "disagree": 0}, "mean_difference": 0.28, "mean_absolute_difference_as_percent_of_the_mean_size": 38.9, "mean_absolute_difference_in_changes_between_members_as_percent_of_their_mean_size": 14.3}, "TASK against HSE06": {"on_each_member's_sign": {"agree": 0, "disagree": 1, "too_close_to_tell": 1}, "on_each_pair's_order": {"agree": 1, "disagree": 0}, "mean_difference": -1.31, "mean_absolute_difference_as_percent_of_the_mean_size": 181.3, "mean_absolute_difference_in_changes_between_members_as_percent_of_their_mean_size": 8.7}, "r²SCAN against HSE06": {"on_each_member's_sign": {"agree": 1, "disagree": 1}, "on_each_pair's_order": {"agree": 1, "disagree": 0}, "mean_difference": -1.12, "mean_absolute_difference_as_percent_of_the_mean_size": 156.2, "mean_absolute_difference_in_changes_between_members_as_percent_of_their_mean_size": 13.5}}}, {"quantity": "the level +1/0 with the passivant, in eV over the valence edge of amorphous InGaZnO₄", "methods_and_checks": ["Plane-wave PAW DFT, with waves that fade out about a cutoff of 510 eV and end at 561, the one k-point (¼, ¼, ¼) and 0.01 eV of Gaussian smearing. The meta-GGA r²SCAN and the screened hybrid HSE06 each relaxed all the atoms, at a fixed lattice. The learned potential PET-MAD proposed the forms. Each defect is in its lowest held charge, and a group such as OH is whole unless a note says otherwise. A layer's band edges are calculated apart, in the same functional on a k-mesh, and lined up by the potential at its inner atoms. They are the bulk material's, and lack a thin layer's confinement, though a monolayer's are those of the lone sheet. A crystal's have r²SCAN's shift from spin–orbit coupling, which nothing else has, and a glass's lie in the tails of its bands. Against 10 measured activation energies of H₂'s reaction with dangling bonds and of the H's loss, with zero-point terms, HSE06 was 0.35 eV off on average (16% of their size). That missed our marks, but beat predicting no change between like cases. The others' mean misses were: HISS 0.36 eV (17%), r²SCAN 0.39 eV (18%). At the Si and Ge of a channel, its barriers counted from H₂ in the gas were on average 0.33 eV too low (21%), and its energies to free an H atom 0.48 eV too high (18%). Some of the measured barriers count from H₂ dissolved in the oxide, which could move that first error by 0.1 eV (6%) either way. Those are all in Si, SiGe, SiC or SiO₂, and no other material's, passivant's or step's energy was checked. r²SCAN's anharmonic X–H stretches were on average 2.6% from 12 measured ones, some of them on free surfaces. That failed our check, as it did no better between like cases than predicting no change. Against 10 measured levels of dangling bonds at Si and SiC under SiO₂, HSE06 was 0.58 eV off on average (28% of the gap). That failed our check, as it did no better between like cases than predicting no change. On Si its +1/0 levels were on average 0.31 eV too low (28%), and its 0/−1 levels 0.13 eV too high (12%). On SiC those of a C adatom over a second-layer C, which may not be the measured centre, were 2.01 eV too high (62%). Against 46 measured levels of main-group defects in bulk crystals, placed in the middle of such stacks' channels, HSE06 gave a value for 43, and was 0.13 eV off on average (7% of the gap). That missed our marks, but beat predicting no change between like cases. Against 24 measured levels of transition metals placed likewise, HSE06 was 0.18 eV off on average (13% of the gap). That passed our check. Against 9 measured levels in insulators, which are less surely assigned, HSE06 gave a value for 7, and was 0.54 eV off on average (8% of the insulator's calculated gap), mostly too low. That missed our marks, but beat predicting no change between like cases. Against 36 measured valence offsets at insulators, HSE06 was 0.73 eV off on average (36% of their size), mostly too low. That missed our marks, but beat predicting no change between like cases. HSE06's isotropic hyperfine couplings were a median of 22% from 9 measured ones. That missed our marks, but beat predicting no change between like cases. For amorphous SiO₂ on amorphous InGaZnO₄ (model 2), the HSE06 barrier for holes from amorphous InGaZnO₄ into amorphous SiO₂, as a mean over its interfaces, is 0.48 eV (30%) under one laboratory's measurement."], "members": [{"member": "at a depth of -0.5 Å (O101, which was bonded to two In and one Si)", "note": "In HSE06 these two charges are never the lowest together. In HSE06's charge +6 the group has come apart, as H247 has left it. In HSE06's charge +6 the passivant has left the vacancy's neighbours, and bonds only to O68 and O236. The vacancy has itself moved or spread, so that charge's energies and levels include a rearrangement, which the bare defect's may lack. In HSE06's charge +5 the group has come apart, as H247 has left it. In HSE06's charge +5 the passivant has left the vacancy's neighbours, and bonds only to O68 and O236. The vacancy has itself moved or spread, so that charge's energies and levels include a rearrangement, which the bare defect's may lack. In HSE06's charge +4 the group has come apart, as H247 has left it. In HSE06's charge +3 the group has come apart, as H247 has left it. In HSE06's charge +2 the group has come apart, as H247 has left it. In HSE06's charge +1 the group has come apart, as H247 has left it. Bare: In HSE06's charge +2 every held start rebonded, so that the defect left the site at which it was made, or spread into the glass. A level to a charge that stayed includes that rearrangement, which needn't be undone when the carrier returns. With the passivant: In HSE06's charge +6 every held start rebonded, so that the defect left the site at which it was made, or spread into the glass. A level to a charge that stayed includes that rearrangement, which needn't be undone when the carrier returns. With the passivant: In r²SCAN charge +4 lies 1.06 eV lower, by its relaxation alone, once the defect has moved to a site nearby, which isn't counted here. With the passivant: In HSE06 these atoms have left their sites in the clean stack, by up to 3.0 Å: in charge +5, In38, In39, Zn42, Zn57, O68 and O236; in charge +4 and +3, Zn42 and O236; in charge +2, O236. The energies and levels of such a charge include that rearrangement. With the passivant: In charge +3 and +2 the atoms ended in different forms in HSE06 and r²SCAN, so part of their difference is one of structure. With the passivant: In HSE06's charge +5 the stack has rebonded well beyond the defect, and an atom over 5 Å away has moved by over 1 Å. Its energy and levels include that rearrangement. With the passivant: In HSE06 the far atoms' potential fits the model of charge +6 and +5 poorly, so its correction is less sure.", "HSE06": 0.97, "HISS": 1.53, "TASK": -0.01, "r²SCAN": 0.16}, {"member": "at a depth of 5.7 Å (O132, which was bonded to two Si)", "note": "In HSE06 these two charges are never the lowest together. In HSE06's charge +2 the group has come apart, as H247 has left it. In HSE06's charge +1 the group has come apart, as H247 has left it. ", "HSE06": -0.86, "HISS": -0.41, "TASK": -1.98, "r²SCAN": -1.63}], "agreement": {"margin": 0.05, "HISS against HSE06": {"on_each_member's_sign": {"agree": 2, "disagree": 0}, "on_each_pair's_order": {"agree": 1, "disagree": 0}, "mean_difference": 0.505, "mean_absolute_difference_as_percent_of_the_mean_size": 55.2, "mean_absolute_difference_in_changes_between_members_as_percent_of_their_mean_size": 6.0}, "TASK against HSE06": {"on_each_member's_sign": {"agree": 1, "disagree": 0, "too_close_to_tell": 1}, "on_each_pair's_order": {"agree": 1, "disagree": 0}, "mean_difference": -1.05, "mean_absolute_difference_as_percent_of_the_mean_size": 114.8, "mean_absolute_difference_in_changes_between_members_as_percent_of_their_mean_size": 7.7}, "r²SCAN against HSE06": {"on_each_member's_sign": {"agree": 2, "disagree": 0}, "on_each_pair's_order": {"agree": 1, "disagree": 0}, "mean_difference": -0.79, "mean_absolute_difference_as_percent_of_the_mean_size": 86.3, "mean_absolute_difference_in_changes_between_members_as_percent_of_their_mean_size": 2.2}}}]}